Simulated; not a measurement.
{"formula": "NbW5", "space_group": "Cmmm", "property": "electric field gradients and quadrupole couplings", "method": {"name": "r²SCAN", "program": "dft", "known_error": "In our tests on 74 crystals, 83 quadrupole couplings of various elements lay typically 10% from the measured ones, and within 25% four times in five, though small ones can be far off."}, "notes": ["The gradients are for atoms at rest. Vzz is the tensor's principal value of largest size. A coupling is the size of eQVzz/h, for the isotope's tabulated quadrupole moment Q (Stone, IAEA, INDC(NDS)-0833, 2021). A site's number counts its element's sites in the structure's order.", "Spin–orbit coupling is left out, which can move the gradients at and beside W. In our tests it moved some heavy elements' by next to nothing, and Bi's in Bi₂Se₃ by over half.", "We haven't compared a gradient at W1, W2 and W3 with measurement, so the known error doesn't cover it."], "caution": "Some of these results are doubtful; see the notes after them.", "values": {"sites": {"Nb": {"Vzz_1e21_V_per_m2": 0.38, "asymmetry": 0.15, "Vzz_axis": "along a", "isotope": "93Nb", "quadrupole_coupling_size_MHz": 2.97, "highest_NQR_line_MHz": 0.495}, "W1": {"Vzz_1e21_V_per_m2": 6.11, "asymmetry": 0.1}, "W2": {"Vzz_1e21_V_per_m2": 4.55, "asymmetry": 0.19}, "W3": {"Vzz_1e21_V_per_m2": 4.11, "asymmetry": 0.62}}}, "structure": {"cell": {"a": 4.507, "b": 9.567, "c": 4.507}, "sites": [["Nb", "2a", 0, 0, 0], ["W", "2c", 0.5, 0, 0.5], ["W", "4i", 0, 0.3316, 0], ["W", "4j", 0, 0.1678, 0.5]], "relaxed_in": "r²SCAN", "starting_structure": "a calculated one from the Alexandria database"}, "ground_state": {"method": "r²SCAN", "program": "dft", "energy_above_hull_meV_per_atom": 0, "magnetic_order": "none"}, "notes_on_the_results": {"notes": ["At Nb, a coarser mesh of k-points changes the gradient by 22%.", "By Löwdin's projections, Nb's d orbitals hold 4.39 electrons, and dxy + dx²−y² − (dxz + dyz)/2 − dz² is 0.00, with z along the axis of Vzz. These counts move charge from anions to cations, so they compare only between sites with like neighbours, and to about 0.03 electron. A positive imbalance makes Vzz more positive, but uneven p orbitals, which aren't counted, often outweigh it.", "At W1, W2 and W3, a coarser mesh of k-points may change the gradient by up to a quarter, or by 0.04 × 10²¹ V/m² where it is small."]}, "run_times": {"this_property": ["r²SCAN single point with electric field gradients (6 atoms, 3,888 k-points): 12 s on 16 vCPUs (AMD EPYC).", "r²SCAN single point with electric field gradients (6 atoms, 1,890 k-points): 22 s on 4 vCPUs (AMD EPYC).", "r²SCAN single point (6 atoms, 972 k-points): 20 s on 4 vCPUs (AMD EPYC).", "Together these used 6.0 vCPU-minutes."]}}